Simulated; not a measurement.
{"material": "amorphous SiO₂/largely crystalline HfO₂ with an oxide layer of 50% Nd and 50% P", "family": "dipole layers between amorphous silica and largely crystalline hafnia", "design": {"dopant": "Nd", "codopant": "P", "share": 50}, "added_cations_1e14_per_cm2": {"Nd": 3.63, "P": 3.63}, "method": "Learned potentials made this structure. NEP89 quenched the two films, and PET-MAD relaxed them, and then, with every mass set to 25 u, melted the middle of the stack at 5000 K, held it at 3200 K for 4.5 ps, cooled it to 1400 K in 9 ps and then to 100 K, and relaxed it. r²SCAN in our DFT code at 500 eV (PAW, Γ point, dipole correction) then relaxed it for up to 12 steps, towards 0.12 eV/Å. Atoms tagged 0 stayed where the potentials put them, and those tagged 2 moved as one body. The undoped stacks' and crystalline oxides' values were calculated beforehand in our DFT code, with the same PAW files. A threshold shift is the vacuum step of a blank, which is the same stack with a layer of HfO₂, less this stack's. The learned potential is poor for open 4f shells, so it melted La in place of Nd, and only the DFT relaxation tells the two apart. There Nd is trivalent, with its 4f electrons held in the core, so their levels are left out of the gap. In trials with P alone, no chain of bonds joined the silica to the hafnia in 3 of 16 cells. The shift of such a cell is that of two separate faces with the oxide between them, and not of a bonded gate stack.", "check_against_measurements": "This method missed its check: for six elements, differences between mean shifts were 0.32 V off, where 0.25 was allowed and predicting no change gives 0.44. That supports a large change's direction, and not its size. The other quantities are unchecked. No measured shift was compared for Nd. No measured shift was compared for P.", "limits": "There is no silicon channel, gate metal or fixed charge, and the layer was put at the interface by hand. The potentials have no explicit long-range electrostatics. PET-MAD's energies favour large dipoles more than r²SCAN's do, so it probably exaggerates differences between layers. The slab's free faces can set its gap. The melt's height is fixed by an assumed volume for each oxide, which the added thickness mostly repeats.", "note": "This is one small glass. Its step scatters from glass to glass by 0.6 to 1.2 V, depending on the layer, so only the mean of many is a prediction. A state's shares are as our DFT code divides it among the atoms, and another division would give other shares.", "caution": "Some of these results are doubtful; see the notes after them.", "zero_of_the_shifts": "The blank only adds HfO₂ to HfO₂, which should shift nothing, yet its vacuum step lies 0.26 ± 0.05 V from that of the stack with no layer, for an unknown cause. So the zero of these shifts is unsure by about that much, and those from the blank were mostly more negative than the measured ones.", "threshold_shift_of_all_cells_V": {"mean": -0.519, "standard_error": 0.081, "cells": 128, "mean_from_the_stack_with_no_layer": -0.254}, "r2SCAN": {"vacuum_step_hafnia_less_silica_eV": -0.199, "slab_gap_eV": 3.86, "highest_filled_state_shares": {"Si": 0.0, "O": 0.95, "Hf": 0.05, "Nd": 0.01, "P": 0.0}, "lowest_empty_state_shares": {"Si": 0.36, "O": 0.63, "Hf": 0.0, "Nd": 0.01, "P": 0.0}, "threshold_shift_V": -0.422, "largest_force_left_eV_per_angstrom": 0.095, "dopants": {"Nd": {"effective_coordination_number": 5.19, "oxygen_bond_angstrom": 2.404, "share_of_its_oxygens_on_Si": 0.18, "share_of_its_oxygens_on_Hf": 0.68}, "P": {"effective_coordination_number": 3.93, "oxygen_bond_angstrom": 1.545, "share_of_its_oxygens_on_Si": 0.12, "share_of_its_oxygens_on_Hf": 0.56}}, "Si_O_Si_bridges": 45, "oxygens_on_one_Si": 6, "O_O_bonds": 0}, "structure_from_the_learned_potentials": {"cell_angstrom": [10.5, 10.5, 30.0], "elements": "Si O O Si Si O O O O Si O O O Si O Si O Si O O O O Si O Si Si Si Si O O Si O O O Si Si Si Si O O O O Si O O O Si O O O O O O O O Si O O O O O O O O O Si O Si O Si O Si O O O Hf O O Hf O Hf Hf Hf O O Hf Hf O Hf O O O Hf O Hf O O O O O Hf Hf O O Hf O Hf O O O O O O Hf Hf O O Hf O O O O O Hf O Hf O O O Hf O Hf O O O Hf Hf O O Hf O O O O O Nd O Nd O O O O O P P P O O O P Nd O Nd O O O O O", "tags": "011110101110101011011100011100110011010010000101001111111101111000100001212211212121211222211211112122212211112111122122121122222212211212112121111111111111111111111111", "positions_angstrom": [[6.169, 8.598, 8.515], [8.868, 9.28, 16.586], [9.849, 3.207, 9.75], [9.29, 10.149, 11.207], [5.236, 2.039, 11.546], [3.147, 6.063, 6.756], [3.673, 6.068, 10.593], [7.966, 6.501, 6.013], [5.404, 8.091, 9.845], [8.576, 5.954, 12.233], [5.236, 3.934, 17.068], [3.481, 0.656, 8.176], [7.429, 4.886, 12.92], [1.668, 5.991, 7.446], [7.871, 10.252, 12.023], [1.436, 3.488, 6.147], [2.015, 9.167, 13.397], [1.437, 0.071, 12.798], [7.749, 8.847, 8.706], [4.008, 4.365, 19.453], [5.217, 1.157, 10.198], [1.61, 7.457, 11.428], [9.06, 3.06, 6.493], [9.16, 4.525, 7.137], [2.323, 1.757, 8.363], [0.119, 3.891, 11.006], [5.907, 4.805, 12.341], [2.076, 6.268, 10.438], [2.502, 4.258, 5.134], [5.231, 5.897, 5.356], [8.709, 7.718, 9.552], [3.74, 2.427, 12.039], [0.892, 1.212, 8.885], [1.892, 6.64, 8.926], [4.774, 7.19, 11.006], [3.305, 5.116, 14.164], [6.396, 6.218, 6.5], [2.582, 7.833, 12.687], [6.425, 4.864, 7.437], [9.197, 1.808, 7.526], [9.684, 4.694, 12.069], [5.918, 7.503, 7.356], [6.14, 3.351, 6.86], [2.119, 2.193, 6.811], [5.834, 2.175, 7.93], [2.764, 2.632, 9.67], [3.899, 4.96, 5.783], [4.072, 8.164, 12.098], [10.445, 3.09, 5.552], [4.702, 3.563, 6.111], [2.657, 6.49, 13.565], [2.231, 0.488, 11.429], [1.256, 4.929, 10.604], [0.999, 2.712, 11.708], [5.91, 6.26, 11.635], [2.414, 2.092, 11.185], [5.948, 3.488, 11.385], [9.108, 0.755, 10.04], [7.493, 2.953, 5.978], [4.695, 4.735, 13.384], [8.339, 6.604, 10.734], [9.603, 8.754, 10.44], [5.099, 1.009, 20.712], [9.209, 6.753, 8.344], [0.376, 6.528, 6.526], [5.028, 0.92, 8.594], [5.913, 1.127, 12.723], [9.854, 1.72, 9.008], [5.696, 10.062, 8.094], [9.309, 6.097, 6.896], [1.32, 4.409, 7.507], [1.774, 2.574, 14.839], [7.348, 10.115, 23.048], [7.495, 10.495, 19.494], [2.094, 2.38, 24.814], [5.598, 3.751, 23.339], [8.561, 6.429, 20.313], [5.16, 8.376, 16.564], [3.85, 6.335, 24.442], [2.154, 3.759, 21.234], [2.098, 3.75, 23.341], [10.419, 9.69, 17.696], [9.097, 9.001, 23.341], [5.733, 3.509, 21.243], [5.6, 5.189, 24.865], [7.15, 1.382, 20.936], [0.26, 7.9, 20.599], [7.346, 7.589, 22.857], [0.35, 6.336, 24.442], [0.345, 7.588, 22.857], [9.097, 7.631, 24.814], [1.785, 3.866, 18.217], [1.308, 2.002, 17.696], [5.599, 10.44, 24.864], [0.428, 4.314, 20.1], [9.006, 0.979, 21.492], [0.371, 2.833, 15.634], [9.758, 6.433, 16.312], [2.095, 7.63, 24.816], [6.179, 0.785, 16.977], [2.097, 9.0, 23.343], [7.349, 6.336, 24.441], [3.842, 7.588, 22.858], [2.185, 8.666, 21.172], [0.348, 1.087, 24.439], [0.348, 10.114, 23.051], [0.365, 0.926, 21.036], [6.052, 6.211, 20.846], [1.592, 10.474, 17.052], [9.039, 8.726, 21.289], [0.344, 2.338, 22.855], [4.173, 9.193, 18.71], [2.434, 0.906, 21.166], [7.762, 1.236, 17.964], [7.235, 7.876, 20.62], [9.098, 10.439, 24.865], [3.841, 2.338, 22.855], [3.353, 4.951, 17.583], [0.349, 4.865, 23.052], [2.098, 10.438, 24.865], [9.796, 1.127, 17.642], [5.595, 2.381, 24.81], [0.438, 2.29, 19.623], [7.355, 4.727, 20.328], [2.1, 5.188, 24.866], [3.848, 1.087, 24.44], [9.095, 2.381, 24.81], [3.848, 4.864, 23.051], [5.595, 7.631, 24.813], [9.098, 3.752, 23.339], [10.462, 7.652, 18.446], [7.348, 1.088, 24.438], [3.847, 10.114, 23.051], [7.483, 2.632, 19.443], [3.174, 1.541, 18.751], [5.597, 9.002, 23.34], [3.769, 2.633, 20.492], [7.343, 2.34, 22.854], [9.179, 3.996, 21.146], [3.785, 10.009, 20.591], [9.099, 5.19, 24.865], [5.413, 8.89, 21.242], [7.349, 4.867, 23.049], [0.316, 9.849, 19.712], [3.602, 5.372, 15.677], [7.74, 7.819, 15.444], [4.214, 6.756, 18.342], [3.706, 6.24, 20.827], [7.652, 3.14, 16.787], [7.08, 5.286, 15.848], [10.084, 5.144, 18.42], [1.234, 6.15, 20.432], [2.782, 2.296, 16.082], [5.04, 8.038, 18.036], [6.684, 4.373, 17.039], [7.251, 0.486, 13.294], [1.617, 6.24, 17.3], [1.668, 1.21, 13.926], [7.056, 5.052, 18.358], [0.116, 6.308, 17.56], [4.117, 0.344, 16.74], [8.821, 6.959, 13.431], [8.819, 3.75, 14.837], [6.42, 7.962, 18.684], [6.901, 9.913, 14.276], [2.234, 3.885, 13.977], [8.108, 1.652, 13.773], [10.394, 10.403, 12.352]]}, "structure_after_r2SCAN": {"cell_angstrom": [10.5, 10.5, 30.0], "elements": "Si O O Si Si O O O O Si O O O Si O Si O Si O O O O Si O Si Si Si Si O O Si O O O Si Si Si Si O O O O Si O O O Si O O O O O O O O Si O O O O O O O O O Si O Si O Si O Si O O O Hf O O Hf O Hf Hf Hf O O Hf Hf O Hf O O O Hf O Hf O O O O O Hf Hf O O Hf O Hf O O O O O O Hf Hf O O Hf O O O O O Hf O Hf O O O Hf O Hf O O O Hf Hf O O Hf O O O O O Nd O Nd O O O O O P P P O O O P Nd O Nd O O O O O", "tags": "011110101110101011011100011100110011010010000101001111111101111000100001212211212121211222211211112122212211112111122122121122222212211212112121111111111111111111111111", "positions_angstrom": [[6.169, 8.598, 8.515], [8.838, 8.909, 16.539], [9.854, 3.198, 9.755], [9.376, 10.095, 11.157], [5.307, 1.87, 11.58], [3.147, 6.063, 6.756], [3.717, 5.971, 10.474], [7.966, 6.501, 6.013], [5.402, 8.077, 9.834], [8.633, 5.928, 12.223], [5.352, 3.281, 16.797], [3.481, 0.656, 8.176], [7.487, 4.846, 12.852], [1.668, 5.991, 7.446], [7.937, 10.092, 11.917], [1.436, 3.488, 6.147], [2.169, 9.091, 13.323], [1.551, -0.035, 12.704], [7.749, 8.847, 8.706], [4.169, 3.851, 19.198], [5.24, 1.066, 10.189], [1.72, 7.347, 11.462], [9.06, 3.06, 6.493], [9.16, 4.525, 7.137], [2.323, 1.757, 8.363], [0.168, 3.848, 11.004], [6.004, 4.681, 12.208], [2.127, 6.199, 10.412], [2.502, 4.258, 5.134], [5.231, 5.897, 5.356], [8.741, 7.73, 9.541], [3.813, 2.317, 12.034], [0.892, 1.212, 8.885], [1.892, 6.64, 8.926], [4.853, 7.036, 10.924], [3.436, 5.025, 14.13], [6.396, 6.218, 6.5], [2.706, 7.693, 12.718], [6.425, 4.864, 7.437], [9.197, 1.808, 7.526], [9.763, 4.668, 12.083], [5.918, 7.503, 7.356], [6.14, 3.351, 6.86], [2.119, 2.193, 6.811], [5.834, 2.175, 7.93], [2.8, 2.625, 9.659], [3.899, 4.96, 5.783], [4.227, 7.9, 12.149], [10.445, 3.09, 5.552], [4.702, 3.563, 6.111], [2.694, 6.416, 13.685], [2.292, 0.421, 11.317], [1.296, 4.869, 10.549], [1.056, 2.663, 11.684], [6.025, 6.022, 11.303], [2.478, 2.038, 11.168], [6.1, 3.27, 11.413], [9.138, 0.74, 10.038], [7.493, 2.953, 5.978], [4.708, 4.744, 13.134], [8.438, 6.626, 10.741], [9.73, 8.75, 10.321], [5.222, 0.411, 20.422], [9.209, 6.753, 8.344], [0.376, 6.528, 6.526], [5.028, 0.92, 8.594], [5.953, 0.884, 12.708], [9.854, 1.72, 9.008], [5.696, 10.062, 8.094], [9.309, 6.097, 6.896], [1.32, 4.409, 7.507], [1.909, 2.448, 14.744], [7.476, 9.486, 22.727], [7.572, 9.946, 19.138], [2.222, 1.751, 24.492], [5.726, 3.122, 23.017], [8.699, 5.84, 19.959], [5.219, 7.87, 16.261], [3.978, 5.706, 24.12], [2.284, 3.145, 20.939], [2.226, 3.121, 23.019], [10.599, 9.163, 17.383], [9.225, 8.372, 23.02], [5.898, 2.874, 20.913], [5.728, 4.56, 24.543], [7.275, 0.826, 20.573], [0.381, 7.292, 20.245], [7.474, 6.96, 22.536], [0.478, 5.707, 24.12], [0.473, 6.959, 22.535], [9.225, 7.002, 24.493], [1.89, 3.337, 18.141], [1.343, 1.543, 17.452], [5.727, 9.81, 24.542], [0.584, 3.75, 19.84], [9.108, 0.333, 21.17], [0.486, 2.58, 15.523], [9.79, 5.714, 15.981], [2.223, 7.0, 24.495], [6.311, 0.282, 16.604], [2.225, 8.371, 23.021], [7.477, 5.707, 24.119], [3.97, 6.959, 22.536], [2.32, 8.047, 20.842], [0.476, 0.458, 24.117], [0.476, 9.485, 22.729], [0.468, 0.33, 20.745], [6.192, 5.603, 20.549], [1.743, 10.055, 16.734], [9.176, 8.112, 20.957], [0.472, 1.709, 22.533], [4.28, 8.723, 18.387], [2.547, 0.304, 20.842], [7.906, 0.627, 17.586], [7.36, 7.254, 20.293], [9.226, 9.81, 24.543], [3.969, 1.709, 22.534], [3.493, 4.295, 17.333], [0.477, 4.236, 22.73], [2.226, 9.809, 24.544], [9.972, 0.604, 17.336], [5.723, 1.752, 24.488], [0.514, 1.705, 19.36], [7.494, 4.113, 20.016], [2.228, 4.559, 24.545], [3.976, 0.458, 24.118], [9.223, 1.752, 24.489], [3.976, 4.235, 22.73], [5.723, 7.002, 24.491], [9.226, 3.123, 23.017], [10.64, 7.046, 18.016], [7.476, 0.458, 24.116], [3.975, 9.485, 22.73], [7.641, 2.06, 19.082], [3.344, 1.068, 18.463], [5.725, 8.373, 23.019], [3.918, 2.073, 20.21], [7.471, 1.711, 22.533], [9.289, 3.386, 20.854], [3.915, 9.421, 20.33], [9.227, 4.56, 24.543], [5.516, 8.238, 20.913], [7.477, 4.238, 22.727], [0.449, 9.246, 19.368], [3.993, 5.137, 15.582], [7.604, 7.561, 15.362], [4.234, 6.265, 18.096], [3.864, 5.74, 20.512], [7.808, 2.674, 16.478], [7.086, 4.83, 15.623], [10.176, 4.554, 18.146], [1.407, 5.577, 20.107], [2.934, 2.141, 15.977], [5.085, 7.517, 17.737], [6.768, 3.827, 16.766], [7.338, 0.267, 13.233], [1.683, 5.491, 16.842], [1.839, 1.114, 13.8], [7.097, 4.513, 18.086], [0.214, 5.648, 17.205], [4.19, 0.008, 16.61], [8.811, 6.928, 13.426], [8.973, 3.641, 14.735], [6.486, 7.392, 18.342], [7.033, 9.618, 14.143], [2.342, 3.803, 13.953], [8.184, 1.43, 13.696], [10.493, 10.311, 12.301]]}, "notes_on_the_results": {"known_limit": "Where our DFT code holds a lanthanide's 4f shell in the core, it uses pslibrary's PAW files with an added f projector. That projector was set by agreement with VASP, so a repeat in VASP isn't wholly independent. "}, "run_times": ["melt and quench of 2 cells with the learned potential PET-MAD, 64 runs (168 atoms): 2,090 to 5,038 s each on 4 vCPUs (AMD EPYC, Intel Xeon).", "r²SCAN relaxation in our DFT code, 128 runs (168 atoms): 156 to 801 s each on 16 vCPUs (AMD EPYC, Intel Xeon).", "HSE06 single point in our DFT code, 4 runs (168 atoms): 459 to 855 s each on 16 vCPUs (AMD EPYC, Intel Xeon)."]}